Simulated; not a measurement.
{"formula": "TiCu2", "space_group": "Cmcm", "property": "lattice thermal conductivity", "of": {"temperature_K": 300}, "method": {"name": "the phonons' Boltzmann equation with three-phonon, four-phonon and isotope scattering but none by electrons or spins, and wave-like tunnelling between branches, on forces from r²SCAN", "program": "The DFT code, phono3py 4.13 and FourPhonon 1.3, with our own scripts for the force constants", "known_error": "In our test on six metals, against the lattice's part in published calculations that have the electrons' scattering, three came within 15% and three were about 2 to 4 times too high, and four carbides and nitrides that we checked for their high values were 4 to 9 times too high."}, "notes": ["The conductivity is a mean over directions, for the perfect lattice as it is at 0 K, whether or not that survives to this temperature.", "The force constants were fitted to the forces in 76 randomly displaced supercells, without the long-range forces of Born charges, which need a gap.", "The forces are those of the antiferromagnetic state that was calculated, at 0 K. Heat that the spins carry is left out, and so is their scattering of phonons. That scattering would lower the lattice's part, above all where the spins are disordered.", "In r²SCAN the crystal has no gap, or one of under 0.1 eV. Heat that electrons carry, which is most of a good metal's, is left out, and so is their scattering of phonons. In our test, InAs, InSb and black phosphorus, whose calculated gaps are under 0.1 eV, came within 13% of their measured conductivities. Cu, TiC and θ-TaN came within 15% of the lattice's part in published calculations that have that scattering, but W was 4 times as high. Al was about 2 to 3.5 times as high as published even without it. TiN, HfN, TaC and NbC, which were checked for their high values, were 4 to 9 times as high as published lattice parts.", "The strongest bonds set the cubic forces' share, which says little of a loosely held atom.", "The carriers' medians are weighted by the heat that each mode carries, and that of the free path needn't be the product of the other two. These medians follow whichever modes still carry the heat, so more scattering can raise them.", "Branches are counted from the lowest at each wavevector.", "The phonons' mesh has 2,002 wavevectors, and a listed mode's share of the heat is that of all its equivalent wavevectors together. The modes nearest Γ also stand for the longer waves that the mesh misses, so their shares, and those of the lowest frequencies, depend on the mesh.", "Tunnelling between branches is in the conductivity, and is left out of the shares of the heat and of the medians. Tunnelling isn't calculated again for any figure in grains, with one isotope or without four-phonon scattering.", "The grains' walls are taken to scatter every phonon.", "The heat capacity and the diffusivity too are the vibrations' alone.", "The supercells' electrons are smeared by 0.2 eV, which weakens any anomaly that comes from the Fermi surface.", "Wavevectors q are in the reciprocal axes of the conventional cell.", "The remaining notes are on the crystal's structure and ground state.", "r²SCAN can give a metal moments that are too large, or that the real one lacks, and can choose the wrong order."], "structure": {"cell": {"a": 7.958, "b": 4.523, "c": 4.374}, "sites": [["Ti", "4c", 0, 0.2044, 0.25], ["Cu", "8g", 0.1733, 0.6871, 0.25]], "relaxed_in": "r²SCAN", "starting_structure": "a calculated one from the Materials Project"}, "values": {"conductivity_W_per_m_K": 8.4, "conductivity_by_axis_W_per_m_K": {"a": 8.9, "b": 8.6, "c": 7.7}, "isotopically_pure_conductivity_W_per_m_K": 8.6, "conductivity_in_100_nm_grains_W_per_m_K": 6.8, "lattice_thermal_diffusivity_mm2_per_s": 2.8, "isochoric_heat_capacity_MJ_per_m3_K": 2.95, "heat_carriers": {"median_free_path_nm": 11, "median_speed_km_per_s": 2.4, "median_lifetime_ps": 4.6, "percent_of_heat_capacity_that_carries_half_the_heat": 5.1}, "frequency_below_which_heat_is_carried_cm-1": {"50%": 98, "90%": 180}, "percent_of_heat_by_frequency_cm-1": {"0 to 40": 13, "40 to 60": 13, "60 to 80": 12, "80 to 100": 13, "100 to 120": 13, "120 to 140": 10, "140 to 160": 7, "160 to 180": 8, "180 to 200": 5, "over 200": 5}, "percent_of_heat_by_branch": {"1": 21, "2": 19, "3": 25, "4": 6, "5": 5, "6": 3, "7 to 18": 22}, "modes_that_carry_the_most_heat": [{"branch": 3, "at": "q = (1/7, 1/11, 1/13)", "equivalent_wavevectors": 8, "frequency_cm-1": 58, "speed_km_per_s": 5.3, "lifetime_ps": 17, "percent_of_heat": 1.8}, {"branch": 3, "at": "q = (1/7, 0, 0)", "equivalent_wavevectors": 2, "frequency_cm-1": 33, "speed_km_per_s": 5.4, "lifetime_ps": 52, "percent_of_heat": 1.7}, {"branch": 3, "at": "q = (0, 1/11, 1/13)", "equivalent_wavevectors": 4, "frequency_cm-1": 45, "speed_km_per_s": 5.0, "lifetime_ps": 30, "percent_of_heat": 1.6}, {"branch": 3, "at": "q = (0, 1/11, 0)", "equivalent_wavevectors": 2, "frequency_cm-1": 39, "speed_km_per_s": 5.8, "lifetime_ps": 34, "percent_of_heat": 1.5}, {"branch": 3, "at": "q = (1/7, 1/11, 0)", "equivalent_wavevectors": 4, "frequency_cm-1": 52, "speed_km_per_s": 5.6, "lifetime_ps": 19, "percent_of_heat": 1.2}, {"branch": 3, "at": "q = (1/7, 0, 1/13)", "equivalent_wavevectors": 4, "frequency_cm-1": 46, "speed_km_per_s": 5.3, "lifetime_ps": 20, "percent_of_heat": 1.1}, {"branch": 3, "at": "q = (0, 0, 1/13)", "equivalent_wavevectors": 2, "frequency_cm-1": 35, "speed_km_per_s": 5.8, "lifetime_ps": 27, "percent_of_heat": 1.0}, {"branch": 3, "at": "q = (2/7, 1/11, 1/13)", "equivalent_wavevectors": 8, "frequency_cm-1": 81, "speed_km_per_s": 5.0, "lifetime_ps": 8.6, "percent_of_heat": 0.7}], "heat_capacity_weighted_anharmonic_linewidth_percent_of_frequency": 1.0, "cubic_forces_at_classical_thermal_displacements_percent_of_harmonic": 15, "four_phonon_percent_of_heat_carrying_phonons_scattering": 11, "tunnelling_percent_of_conductivity": 3}, "ground_state": {"method": "r²SCAN", "program": "dft", "energy_above_hull_meV_per_atom": 0, "magnetic_order": "antiferromagnetic"}, "notes_on_the_results": {"notes": ["The conductivity would be 13% higher without four-phonon scattering, and unchanged in the relaxation-time approximation.", "Our own correction for the longest sound waves, which phono3py's mesh samples poorly, gives 6% of the conductivity.", "A separate calculation of its harmonic spectrum, by frozen waves, found no imaginary mode at its own wavevectors."]}, "run_times": {"this_property": ["Drawing of randomly displaced supercells: 2 s on 4 vCPUs (AMD EPYC).", "r²SCAN single point, 80 runs (spin-polarised): from 48 s (36 atoms, 36 k-points) to 5.0 min (60 atoms, 4×4×4 k-mesh) on 16 vCPUs (AMD EPYC), summing to 2.4 h.", "phono3py and FourPhonon, phonon Boltzmann transport with three-phonon scattering and randomly sampled four-phonon processes, after a fit of force constants to given forces (6 atoms, 2,002 three-phonon q-points): 5.3 min on 16 vCPUs (Intel Xeon).", "Together these used 40 vCPU-hours."]}}